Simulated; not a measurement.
{"property": "adsorption energy", "adsorbate": "Si2Cl6", "adsorbate_name": "hexachlorodisilane", "adsorbate_formula": "Cl6Si2", "surface": "bare W(110)", "series": ["Adsorption of Si2Cl6 on the close-packed faces of bare metals, changing the metal", "Adsorption of Si2Cl6 on the metals, nitrides and oxides that meet in selective deposition, changing the surface"], "definition": "The energy of the slab with one adsorbate, less those of the relaxed clean slab and the free adsorbate, so that a negative one means binding. It has no zero-point, thermal or spin–orbit term.", "method": "Plane-wave PAW DFT, with a dipole correction and Gaussian smearing of 0.2 eV, extrapolated to none. r²SCAN+rVV10 relaxed the slabs at a cutoff of 570 eV with a Γ-centred 3×3 mesh. rev-vdW-DF2 and vdW-DF2 each relaxed the lowest structure and its references again, with no search of its own (so a looser form may be lower in it) and with the slab scaled to its own lattice, at 510 eV (570 for vdW-DF2). The free adsorbate is in a box, at Γ with 0.01 eV of smearing. The DFT code's cutoffs are the middle of a smooth edge, and its single points have its search for lower electronic states. The slab's runs have no spin.", "slab": "The slab was cut from the bulk crystal, with 4 atomic layers. The lowest 2 are held at the bulk's places. Its cell has 64 W, and one adsorbate on one side, which is 0.88 per nm².", "search": "The learned potential PET-MAD with D3 and another learned potential proposed poses from 240 starts and 48 further moves. DFT took a few steps in 11 trials, and went on to relax 6. The search was for the whole molecule, and didn't look for its reactions, whose products may lie much lower. Starts were put in contact, so a barrier may lie between the gas and a structure here.", "known_errors": "Against 16 measured energies of NH₃ and small organic molecules on Cu, Ag, Au and Pt, r²SCAN+rVV10 failed our check. It missed them by 0.22 eV on average (31% of their mean), always binding too strongly, and changes between like cases by 0.22 eV (42%). The other methods' errors in the energies were 11% in rev-vdW-DF2, 34% in vdW-DF2 and 55% in RPBE (4 cases). None of those adsorbates had Cl or Si. Against the RPA on its own structures, on Cu, Ru, Mo and TiN, r²SCAN+rVV10 bound molecules more strongly by 0.42 eV on average (44%, in 38 cases), and atoms and radicals by 0.45 eV (12%, in 17). rev-vdW-DF2 did so by 21% and 13%. In 70 random cases, two searches that were at least as thorough as this one differed by over 0.05 eV in five (by up to 1.2 eV, or about 50%), and in a sixth only one of them found a minimum with the molecule whole. So a lower structure is missed in a few per cent or more. In 25 cases, 1.3 to 2 times the area moved the energy by 0.02 eV on average (1%), and 0.19 at most. On ten metallic faces two more held layers moved CO's and O's energies by 0.06 eV on average (2%), and by 0.13 at most.", "adsorption_energy_eV": {"r²SCAN+rVV10": -0.87, "rev-vdW-DF2": -0.71, "vdW-DF2": -0.47}, "agreement": "The 3 functionals agree on the sign. They span 0.40 eV, or 46% of r²SCAN+rVV10's value.", "lower_product_from_another_start": {"about": "So in r²SCAN+rVV10 the whole adsorbate is at best metastable. The barrier to this wasn't calculated and may be high, and other products may lie lower.", "binding": "It is split into ClSi (bonded to the surface's W), Cl2Si (bonded to the surface's W) and 3 × Cl (bonded to the surface's W). Within the adsorbate 1 Si–Si and 3 Si–Cl bonds opened.", "energy_from_the_same_zero_eV": {"r²SCAN+rVV10": -8.04, "rev-vdW-DF2": -7.3, "vdW-DF2": null}, "why_null": {"vdW-DF2": "It didn't keep this form in that functional. It is split into 2 × ClSi (bonded to the surface's W) and 4 × Cl (bonded to the surface's W). Within the adsorbate 1 Si–Si and 4 Si–Cl bonds opened."}}, "log10_of_the_desorption_rate_per_s": {"about": "Only an estimate, which takes the binding energy for the barrier. Its prefactor of 1e16 per second is assumed, and could be off by two or three powers of ten. Each 0.1 eV of error in the energy is about another, and r²SCAN+rVV10 mostly binds too strongly, so the true rate is probably higher, and may lie outside the range. A reaction may come first.", "150 °C": {"r²SCAN+rVV10": 6, "range_over_the_functionals": [6, 10]}, "300 °C": {"r²SCAN+rVV10": 8, "range_over_the_functionals": [8, 12]}}, "in_r²SCAN+rVV10": {"geometry": {"about": "A bond here is a distance within 0.4 Å of the sum of two covalent radii, or 0.3 Å with H.", "binding": "4 of its Cl are each bonded to 1 W of the surface.", "bonds_to_the_surface": {"adsorbate Cl (which had bonds to 1 Si) to surface W": {"ang": [2.78, 2.78, 2.82, 2.82], "bond_index_ICOBI": [0.18, 0.18, 0.16, 0.16]}}, "height_of_its_lowest_Cl_over_the_outermost_W_ang": 2.72, "its_most_changed_bonds_free_and_adsorbed_ang": {"Si–Cl": [[2.033, 2.067], [2.034, 2.067], [2.033, 2.058], [2.033, 2.058]], "Si–Si": [[2.327, 2.332]]}, "largest_move_in_the_slab_but_for_H_ang": {"W": 0.06}, "shortest_distance_to_its_periodic_images_ang": 7.21}, "parts_of_the_energy_eV": {"straining_the_slab": 0.11, "straining_the_adsorbate": 0.12, "joining_the_two_in_those_shapes": -1.1}, "rVV10's_term_within_the_whole_eV": -0.83, "bader_charges_e": {"net_on_the_adsorbate's_atoms": -0.29, "at_its_closest_bonds_before_and_after": {"adsorbate Cl (which had bonds to 1 Si)": [-0.76, -0.79], "surface W": [-0.06, 0.05]}}, "dipole_of_the_free_adsorbate_debye": 0.0, "work_function_clean_and_covered_eV": [4.99, 3.9], "d_band_centre_of_the_clean_site_from_the_fermi_level_eV": {"W": 0.0}, "other_relaxed_structures": [{"binding": "3 of its Cl are each bonded to 1 W of the surface.", "closest_bonds": ["adsorbate Cl (which had bonds to 1 Si) to surface W, 2.76 Å", "adsorbate Cl (which had bonds to 1 Si) to surface W, 2.77 Å"], "energy_from_the_same_zero_eV": -0.87}, {"binding": "3 of its Cl are each bonded to 1 W of the surface.", "closest_bonds": ["adsorbate Cl (which had bonds to 1 Si) to surface W, 2.77 Å", "adsorbate Cl (which had bonds to 1 Si) to surface W, 2.77 Å"], "energy_from_the_same_zero_eV": -0.81}], "structure": {"about": "In Å, from the slab's nearest atom, with z along the outward normal.", "cell_ang": [[10.951, 0.0, 0.0], [-3.65, 10.325, 0.0], [0.0, 0.0, 28.0]], "adsorbate": ["Si 2.99 -1.21 3.69", "Cl -0.26 0.21 2.76", "Si 0.66 -1.39 3.69", "Cl 0.18 -3.12 2.67", "Cl -0.05 -1.50 5.59", "Cl 3.70 -1.10 5.59", "Cl 3.91 -2.81 2.76", "Cl 3.48 0.52 2.67"], "nearest_atoms_of_the_slab": ["W 0.00 0.00 0.00", "W 3.66 -2.60 0.00", "W 2.77 0.03 -0.01", "W 0.89 -2.63 -0.01", "W -1.85 -2.60 -0.07", "W 5.51 0.00 -0.07", "W -0.92 -5.19 -0.07", "W 4.58 2.59 -0.07", "W -0.91 2.58 -0.06", "W 4.56 -5.19 -0.06", "W -2.74 -0.01 -0.06", "W 6.40 -2.59 -0.06", "W 1.82 -5.20 -0.07", "W 1.84 2.60 -0.07"]}}, "as_the_other_functionals_relaxed_it": {"rev-vdW-DF2": {"lattice_longer_by_percent": 0.3, "bond_from_its_Cl_to_W_ang": 2.74}, "vdW-DF2": {"lattice_longer_by_percent": 2.7, "binding": "No atom of it is within bonding distance of the surface, and it has no ordinary hydrogen bond.", "distance_from_its_Cl_to_W_ang": 3.78}}, "orbital_levels_from_the_vacuum_eV": {"about": "An empty level within 1.2 eV of the vacuum is left out.", "r²SCAN+rVV10": {"free_adsorbate": {"highest_filled": -7.79, "lowest_empty": -1.72}}}, "runs_below": "They are those on the slab with its adsorbate, and any that ran out of memory. The references' had like inputs, and are left out with their warnings. The first steps were stopped after six on purpose, which the DFT code can call a failure.", "run_times": ["relaxations with a learned potential, and not DFT (72 atoms): 12 s on one shared H100.", "search for poses with the learned potential PET-MAD-S 1.6.0 and D3 (72 atoms): 730 s on 16 vCPUs (AMD EPYC).", "r²SCAN+rVV10 first steps from several poses in the DFT code, 4 runs (72 atoms): 335 to 2,061 s each on 8 vCPUs (AMD EPYC).", "r²SCAN+rVV10 relaxation, 4 runs (72 atoms): 477 to 1,421 s each on 8 vCPUs (AMD EPYC).", "run in the DFT code that needed more memory, 2 runs: 329 to 350 s each on 8 vCPUs (AMD EPYC).", "r²SCAN+rVV10 single point (72 atoms): 281 s on 16 vCPUs (AMD EPYC).", "r²SCAN+rVV10 single point, 3 runs (72 atoms): 276 to 500 s each on 8 vCPUs (AMD EPYC).", "rev-vdW-DF2 relaxation, 2 runs (72 atoms): 198 to 359 s each on 8 vCPUs (AMD EPYC).", "rev-vdW-DF2 single point, 2 runs (72 atoms): 80 to 117 s each on 8 vCPUs (AMD EPYC, Intel Xeon).", "vdW-DF2 relaxation, 2 runs (72 atoms): 655 to 2,178 s each on 8 vCPUs (AMD EPYC).", "vdW-DF2 single point, 2 runs (72 atoms): 56 to 94 s each on 16 vCPUs (AMD EPYC)."]}